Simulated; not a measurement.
{"formula": "CaFeAuP", "space_group": "P4/nmm", "property": "electric field gradients and quadrupole couplings", "method": {"name": "r²SCAN", "program": "dft", "known_error": "These runs use the DFT code's usual PAW data, as the ground state did."}, "notes": ["The gradients are for atoms at rest. Vzz is the tensor's principal value of largest size. A coupling is the size of eQVzz/h, for the isotope's tabulated quadrupole moment Q (Stone, IAEA, INDC(NDS)-0833, 2021).", "Spin–orbit coupling is left out, which can move the gradients at and beside Au. In our tests it moved some heavy elements' by next to nothing, and Bi's in Bi₂Se₃ by over half.", "The gradients are those of the magnetic state, whose order, uneven filling of the orbitals or slight distortion can give a site a gradient or an asymmetry that the structure's symmetry forbids. Where it makes a site's atoms differ, the largest is given. An NQR line leaves out the hyperfine field of that order, which would split it.", "The remaining notes are on the crystal's structure and ground state.", "r²SCAN puts the magnetic metals Cr, Fe and Co too low in energy beside many of their compounds, so one that has been made can seem unstable, most of all where that element is among its competing phases.", "In square sheets of Fe in tetrahedra, r²SCAN gives moments that are too large, and often a gap. Real crystals with such sheets are mostly metals, with smaller moments or, as in FeSe and LiFeAs, no magnetic order.", "r²SCAN can give a metal moments that are too large, or that the real one lacks, and can choose the wrong order."], "caution": "Some of these results are doubtful; see the notes after them.", "structure": {"origin_choice": 2, "cell": {"a": 3.832, "c": 10.195}, "sites": [["Ca", "2c", 0.25, 0.25, 0.259], ["Fe", "2a", 0.75, 0.25, 0], ["Au", "2b", 0.75, 0.25, 0.5], ["P", "2c", 0.25, 0.25, 0.8737]], "relaxed_in": "r²SCAN", "starting_structure": "a calculated one from the Alexandria database"}, "values": {"sites": {"Ca": {"Vzz_1e21_V_per_m2": -2.21, "asymmetry": 0.03, "isotope": "43Ca", "quadrupole_coupling_size_MHz": 2.18, "highest_NQR_line_MHz": 0.467}, "Fe": {"Vzz_1e21_V_per_m2": 1.09, "asymmetry": 0.11}, "Au": {"Vzz_1e21_V_per_m2": 45.0, "asymmetry": 0.07, "Vzz_axis": "along c", "isotope": "197Au", "quadrupole_coupling_size_MHz": 596, "highest_NQR_line_MHz": 298}, "P": {"Vzz_1e21_V_per_m2": 0.64, "asymmetry": 0.17}}}, "ground_state": {"method": "r²SCAN", "program": "dft", "energy_above_hull_meV_per_atom": 28, "magnetic_order": "antiferromagnetic"}, "notes_on_the_results": {"notes": ["By Löwdin's projections in the DFT code, Au's d orbitals hold 9.70 electrons, and dxy + dx²−y² − (dxz + dyz)/2 − dz² is −0.01, with z along the axis of Vzz. These counts move charge from anions to cations, so they compare only between sites with like neighbours, and to about 0.03 electron. A positive imbalance makes Vzz more positive, but uneven p orbitals, which aren't counted, often outweigh it.", "The gradient at Au is less sure than the known error says. Those of linear gold(I) were 11 to 38% too small, and those of square-planar gold(III) up to 1.9 mm/s off, most of all where the measured one is near zero.", "At Ca, Fe and P, a coarser mesh of k-points may change the gradient by up to a quarter, or by 0.04 × 10²¹ V/m² where it is small.", "The remaining notes are on the crystal's structure and ground state.", "In its magnetic order, a distortion strains the crystal by up to 0.7%, which is averaged out in the structure that is given."]}, "run_times": {"this_property": ["r²SCAN single point with electric field gradients (16 atoms, 648 k-points, spin-polarised): 93 s on 16 vCPUs (Intel Xeon).", "r²SCAN single point with electric field gradients on a coarser k-mesh as a check (16 atoms, 294 k-points, spin-polarised): 48 s on 16 vCPUs (Intel Xeon).", "r²SCAN single point (16 atoms, 294 k-points, spin-polarised): 45 s on 16 vCPUs (AMD EPYC).", "Together these used 50 vCPU-minutes."]}}